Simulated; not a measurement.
{"formula": "AgPtGaO4", "space_group": "Imma", "property": "relaxed structure and formation energy", "method": {"name": "r²SCAN", "program": "our DFT code", "known_error": "On oxides and halides in our tests, it missed measured formation enthalpies by 0.07 eV per atom and volumes by 1% on average. Its competing phases and elements may have used any of our builds. Put on one zero, their energies agreed within 0.13 meV per atom in nine of ten, but about one magnetic run in fifty ended in another state."}, "notes": ["A learned potential took the relaxation's first steps, and DFT finished it. No distortion of lower symmetry was looked for, except any that an order of spins or orbitals brings, so the crystal may be unstable against one.", "The values with spin–orbit coupling rest on a further run, with no atom moved. All the others leave it out. In our tests on six compounds, our DFT code and VASP differed by 0.01 eV per atom on average in the coupling's effect on the formation energy.", "The hull is built from a list of measured and predicted phases of these elements, in the same method. Most of those were relaxed by a learned potential and then loosely by DFT, which in a few left the potential's cell as it was.", "In our tests the cohesive energies of 22 transition metals missed by 0.4 eV per atom on average, and a compound carries its elements' errors in proportion.", "A label such as O1 counts that element's sites, in the structure's order.", "The formation energy is relative to fcc Ag, fcc Pt, α-Ga and O₂ molecules.", "Our list of phases has no other structure of this formula, so none was compared.", "r²SCAN puts Cu's and Ag's filled d levels too high, so such a compound's gap is typically 0.8 to 1.5 eV too narrow, and can close."], "structure": {"cell": {"a": 6.01, "b": 6.388, "c": 8.816}, "sites": [["Ag", "4e", 0, 0.25, 0.6455], ["Pt", "4a", 0, 0, 0], ["Ga", "4c", 0.25, 0.25, 0.25], ["O", "8h", 0, 0.0474, 0.2292], ["O", "8i", 0.2114, 0.25, 0.0204]], "relaxed_in": "r²SCAN", "before_relaxation": {"source": "a calculated one from the Alexandria database", "space_group": "Imma", "cell": {"a": 6.125, "b": 6.468, "c": 8.937}, "sites": [["Ag", "4e", 0, 0.25, 0.6438], ["Pt", "4a", 0, 0, 0], ["Ga", "4c", 0.25, 0.25, 0.25], ["O", "8h", 0, 0.0466, 0.2291], ["O", "8i", 0.2107, 0.25, 0.0194]]}}, "values": {"formation_energy_eV_per_atom": -1.035, "energy_above_hull_meV_per_atom": 46, "cohesive_energy_eV_per_atom": 4.29, "band_gap_eV": 1.07, "gap_is_direct": false, "least_direct_gap_eV": 1.42, "density_g_per_cm3": 8.57, "volume_Å3_per_atom": 12.09, "magnetic_order": "none", "formation_energy_with_spin_orbit_eV_per_atom": -1.046, "band_gap_with_spin_orbit_eV": 1.12, "least_direct_gap_with_spin_orbit_eV": 1.47, "dimensions_of_bonding": 3, "is_polar": false, "nearest_neighbours_Å": {"Ga–O": 1.99, "Pt–O": 2.04, "Ag–O": 2.2}, "neighbours": {"Ag": "4 O (2 at 2.20 and 2 at 2.27 Å) [AgO₄ tetrahedron, angles 100 to 120°]", "Pt": "6 O (2 at 2.04 and 4 at 2.05 Å) [PtO₆ octahedron, angles 77 to 103°]", "Ga": "6 O (4 at 1.99 and 2 at 2.04 Å) [GaO₆ octahedron, angles 80 to 100°]", "O1": "2 Ga at 1.99 Å, 1 Pt at 2.04 Å and 1 Ag at 2.20 Å", "O2": "1 Ga at 2.04 Å, 2 Pt at 2.05 Å and 1 Ag at 2.27 Å"}, "shortest_distances_of_other_pairs_Å": {"Ga–Ga": 3.01, "Pt–Ga": 3.11, "Pt–Pt": 3.19, "Ag–Pt": 3.51, "Ag–Ag": 3.52, "Ag–Ga": 3.65}, "lowest_mixture_of_other_formulas": [{"formula": "AgGaO2", "space_group": "P6_3/mmc", "share_of_atoms": 0.571, "formation_energy_eV_per_atom": -1.423, "structure_is_from": "the Materials Project"}, {"formula": "PtO2", "space_group": "Pnnm", "share_of_atoms": 0.429, "formation_energy_eV_per_atom": -0.625, "structure_is_from": "the Materials Project"}], "energy_above_that_mixture_meV_per_atom": 46}, "notes_on_the_results": {"notes": ["Through its 4 O, Ag shares corners with 6 Pt and 6 Ga. Through its 6 O, Pt shares edges with 2 Pt and 4 Ga, and corners with 6 Ag. Through its 6 O, Ga shares edges with 4 Pt and 2 Ga, and corners with 6 Ag.", "No lower state came from starting with parallel or opposed spins.", "The band gap is indirect, from a point near k = (0, 0.33, 0) to the zone-boundary point k = (0, 0, 1). The least direct gap lies at a point near k = (0, 0, 0.89). Here k is in the reciprocal axes of the conventional cell."]}, "run_times": {"relaxation_and_ground_state": ["The learned potential PET-MAD, first guess at the structure, which DFT may not use (14 atoms): 10 s on 4 vCPUs (Intel Xeon).", "Our DFT code, r²SCAN single point, 5 runs (14 atoms): from 6 s (45 k-points, light settings) to 20 s (6×6×6 k-mesh) on 4 vCPUs (AMD EPYC), summing to 62 s.", "Our DFT code, r²SCAN relaxation (14 atoms, 5×5×5 k-mesh, 6 steps): 10 s on 16 vCPUs (AMD EPYC).", "Our DFT code, r²SCAN single point with band energies, 3 runs (14 atoms, 4×4×4 k-mesh): from 9 s (bands at 11 k-points) to 15 s (bands at 77 k-points) on 4 vCPUs (AMD EPYC), summing to 35 s.", "Our DFT code, r²SCAN+SOC single point with band energies (14 atoms, 45 k-points, bands at 11 k-points): 8 s on 16 vCPUs (AMD EPYC).", "Together these used 12 vCPU-minutes."]}}